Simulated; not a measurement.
{"formula": "MgCo2O4", "space_group": "Fd-3m", "property": "lattice thermal conductivity", "of": {"temperature_K": 300}, "method": {"name": "the phonons' Boltzmann equation with three-phonon, four-phonon and isotope scattering, and wave-like tunnelling between branches, on forces from r²SCAN+U", "program": "The DFT code, phono3py 4.13 and FourPhonon 1.3, with our own scripts for the force constants", "known_error": "In our test of r²SCAN near 300 K on 44 crystals that are bonded in three dimensions, it lay typically 13% above single crystals' measured values and 50% above polycrystals', and one in ten was off by a factor of 2."}, "notes": ["The conductivity is a mean over directions, for the perfect lattice as it is at 0 K, whether or not that survives to this temperature.", "The force constants were fitted to the forces in 44 randomly displaced supercells, with Born charges found by perturbation theory with r²SCAN+U.", "The strongest bonds set the cubic forces' share, which says little of a loosely held atom.", "The carriers' medians are weighted by the heat that each mode carries, and that of the free path needn't be the product of the other two. These medians follow whichever modes still carry the heat, so more scattering can raise them.", "Branches are counted from the lowest at each wavevector.", "The phonons' mesh has 729 wavevectors, and a listed mode's share of the heat is that of all its equivalent wavevectors together. The modes nearest Γ also stand for the longer waves that the mesh misses, so their shares, and those of the lowest frequencies, depend on the mesh.", "Tunnelling between branches is in the conductivity, and is left out of the shares of the heat and of the medians.", "The crystal is taken as perfectly ordered, and any mixing of its elements on one kind of site, as in a solid solution, would usually lower the conductivity, and greatly if their masses differ widely.", "Wavevectors q are in the reciprocal axes of the conventional cell.", "The remaining notes are on the crystal's structure and ground state.", "In a compound of low-spin Fe, Co or Ni without moments, the gap in r²SCAN+U can be too wide as well as too narrow."], "structure": {"origin_choice": 2, "cell": {"a": 8.088}, "sites": [["Mg", "8a", 0.125, 0.125, 0.125], ["Co", "16d", 0.5, 0.5, 0.5], ["O", "32e", 0.2637, 0.2637, 0.2637]], "relaxed_in": "r²SCAN+U (U = 2.3 eV on Co)", "starting_structure": "a calculated one from the Materials Project"}, "values": {"conductivity_W_per_m_K": 69, "isotopically_pure_conductivity_W_per_m_K": 70, "conductivity_in_100_nm_grains_W_per_m_K": 25, "frequency_below_which_heat_is_carried_in_100_nm_grains_cm-1": {"50%": 154, "90%": 333}, "percent_of_heat_by_the_lowest_three_branches_in_100_nm_grains": 64, "lattice_thermal_diffusivity_mm2_per_s": 23, "isochoric_heat_capacity_MJ_per_m3_K": 2.95, "heat_carriers": {"median_free_path_nm": 220, "median_speed_km_per_s": 4.5, "median_lifetime_ps": 36, "percent_of_heat_capacity_that_carries_half_the_heat": 1.0}, "frequency_below_which_heat_is_carried_cm-1": {"50%": 104, "90%": 245}, "percent_of_heat_by_frequency_cm-1": {"0 to 50": 17, "50 to 100": 32, "100 to 150": 25, "150 to 200": 11, "200 to 250": 7, "250 to 300": 4, "over 300": 5}, "percent_of_heat_by_branch": {"1": 24, "2": 34, "3": 26, "4": 2, "5": 4, "6": 3, "7 to 42": 8}, "modes_that_carry_the_most_heat": [{"branch": 3, "at": "q = (1/9, 1/9, 1/9)", "equivalent_wavevectors": 8, "frequency_cm-1": 67, "speed_km_per_s": 8.3, "lifetime_ps": 130, "percent_of_heat": 8.4}, {"branch": 2, "at": "q = (2/9, 0, 0)", "equivalent_wavevectors": 6, "frequency_cm-1": 44, "speed_km_per_s": 4.8, "lifetime_ps": 310, "percent_of_heat": 4.5}, {"branch": 1, "at": "q = (2/9, 0, 0)", "equivalent_wavevectors": 6, "frequency_cm-1": 44, "speed_km_per_s": 4.8, "lifetime_ps": 310, "percent_of_heat": 4.5}, {"branch": 3, "at": "q = (1/3, 1/9, 1/9)", "equivalent_wavevectors": 24, "frequency_cm-1": 119, "speed_km_per_s": 7.5, "lifetime_ps": 36, "percent_of_heat": 3.8}, {"branch": 2, "at": "q = (1/9, 1/9, 1/9)", "equivalent_wavevectors": 8, "frequency_cm-1": 30, "speed_km_per_s": 3.8, "lifetime_ps": 260, "percent_of_heat": 3.5}, {"branch": 1, "at": "q = (1/9, 1/9, 1/9)", "equivalent_wavevectors": 8, "frequency_cm-1": 30, "speed_km_per_s": 3.8, "lifetime_ps": 260, "percent_of_heat": 3.5}, {"branch": 2, "at": "q = (1/3, 1/9, 1/9)", "equivalent_wavevectors": 24, "frequency_cm-1": 69, "speed_km_per_s": 4.5, "lifetime_ps": 83, "percent_of_heat": 3.3}, {"branch": 3, "at": "q = (2/9, 0, 0)", "equivalent_wavevectors": 6, "frequency_cm-1": 68, "speed_km_per_s": 7.4, "lifetime_ps": 82, "percent_of_heat": 2.8}], "heat_capacity_weighted_anharmonic_linewidth_percent_of_frequency": 0.38, "cubic_forces_at_classical_thermal_displacements_percent_of_harmonic": 13, "four_phonon_percent_of_heat_carrying_phonons_scattering": 2, "tunnelling_percent_of_conductivity": 2}, "ground_state": {"method": "r²SCAN+U", "program": "dft", "energy_above_hull_meV_per_atom": 0, "magnetic_order": "none"}, "notes_on_the_results": {"notes": ["The conductivity would be 2% higher without four-phonon scattering, and unchanged in the relaxation-time approximation.", "Our own correction for the longest sound waves, which phono3py's mesh samples poorly, gives 13% of the conductivity.", "The grains' walls are taken to scatter every phonon. The conductivity in grains includes 0.59 W/(m K) of tunnelling, which was calculated again with the walls' scattering added to the modes' widths.", "By the fitted force constants, the lowest optical mode at Γ is 242 cm⁻¹, with 74% of its kinetic energy on Co and 26% on O; and the lowest mode of the waves that double the cell, at L, is 118 cm⁻¹, moving the atoms mostly across the wavevector, with 60% of its kinetic energy on Co and 33% on O. A mode can be low because its atoms are heavy, so these shares needn't show which atom is held most loosely.", "A separate calculation of its harmonic spectrum, by frozen waves, found no imaginary mode at its own wavevectors."]}, "run_times": {"this_property": ["Drawing of randomly displaced supercells: 1 s on 4 vCPUs (Intel Xeon).", "r²SCAN+U single point, 16 runs: from 20 s (42 atoms, 9 k-points) to 38 s (56 atoms, 9 k-points) on 4 vCPUs (AMD EPYC), summing to 7.5 min.", "r²SCAN+U single point, 32 runs: from 11 s (42 atoms, 18 k-points) to 21 s (70 atoms, 12 k-points) on 16 vCPUs (AMD EPYC), summing to 8.3 min.", "r²SCAN+U DFPT permittivity and Born charges with their ground state (14 atoms, 5×5×5 k-mesh, 6×6×6 k-mesh for the field's response in a reduced basis): 75 s on 16 vCPUs (AMD EPYC).", "phono3py and FourPhonon, phonon Boltzmann transport with three-phonon scattering and randomly sampled four-phonon processes, after a fit of force constants to given forces (14 atoms, 729 three-phonon q-points): 92 s on 16 vCPUs (AMD EPYC).", "Together these used 3.5 vCPU-hours."]}}